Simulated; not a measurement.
{"step": "(CH3)3CNH2* → CH3C(CH2)(CH3)NH2* + H*", "covered_by": "(EtCp)*, 3 in the cell, or 1.9 a nm²", "abbreviations": {"EtCp": "ethylcyclopentadienyl, C7H9"}, "face": "Ru(0001)", "about": "Part of a network of reactions for the thermal atomic layer deposition of Ru on itself. The slab was cut from the crystal at rev-vdW-DF2's lattice (a = 2.711, c = 4.276 Å), and is 6.4 Å thick, with its lowest 50% of atoms held. In rev-vdW-DF2's tests of this slab with Cl, CO and an adatom, a finer k-mesh than the energies' moved an energy of adsorption by up to 0.01 eV (0.5%), a wider cell (where the site was the same) by 0.01 eV (0.6%), and more held layers by 0.07 eV (3.3%), where the percentages are of those energies' mean size.", "method": "Plane-wave PAW DFT in our DFT code. rev-vdW-DF2 made the structures and vibrations, from starts that learned potentials proposed, and r²SCAN+rVV10, optB88-vdW and RPBE are single points on those structures. optB88-vdW is close kin to rev-vdW-DF2, so their agreement shows little. RPBE has no dispersion, so it binds large fragments too weakly, to the slab and to each other. A star marks what is adsorbed. Energies are electronic, with no zero-point energy unless they say so. PET-MAD ran with D3 dispersion. The slab is Ru100, with its lowest 50 atoms held, in a cell of 1.59 nm² by 25 Å, with a dipole correction. Its k-mesh is 2×2 shifted for structures and 3×3 shifted for energies, which are extrapolated from a Gaussian smearing of 0.2 eV. Each energy had a search for lower electronic states. rev-vdW-DF2's also tested for a magnet, and the other methods have spin only where it found one. In a bond or a structure the slab's atoms are marked (s) and the layer's (l), and z is from the slab's highest atom under the layer alone. Atoms count as bonded within 1.22 times the sum of their covalent radii plus 0.1 Å, and hollows of different stacking aren't told apart. Wavenumbers are with the slab held still, so by the reduced mass the stretch of a bond to one of its atoms is too low, by up to about half where that atom is much the lighter. The layer is held still too, so the stretch of a heavy atom's bond to one of its light atoms can be several times too low. The layer's copies are spectators, and whatever the equation names is added to them. Every structure has that same count, which stay whole on the slab but are arranged anew, and its energy is taken against the layer alone, as its own search arranged it, which needn't be the lowest way. What is added can squeeze the spectators into the rest of a small cell, which can cost more than on a wide face at this coverage. Only a metal atom that is added, bare or in a complex, may bond to spectators, and not if one of its ligands is their like. Any other bond to one counts as another species, and so as another step. Whether such a layer would form, or last at a process's temperature, isn't tested here. Each reactant and product is at its lowest found, in a cell of its own with the whole layer.", "the_layer_alone_in_rev-vdW-DF2": {"copies_by_their_bonds": {"C to 1 Ru (×4); C to 2 Ru": 2, "C to 1 Ru (×5)": 1}}, "search": "The learned potential PET-MAD began 18 scans and 40 guesses with the bonds half made, tried tops in 64 further arrangements of the spectators, and refined the lowest. DFT tried 3 of its lowest paths, and a lower one may exist. Moves between sites, of the spectators too, are taken to be faster than the step.", "known_errors": ["Against 15 barriers of small molecules on Ru, Rh, Ir and NiAl, derived from measurements (three are those of functionals that match molecular beams, one of them RPBE), the mean absolute error was 0.41 eV (46% of the mean size) in rev-vdW-DF2, 0.50 (55%) in r²SCAN+rVV10, 0.35 (39%) in optB88-vdW and 0.16 (18%) in RPBE. On average rev-vdW-DF2 put the 7 from the gas 0.56 eV (77%) too low, the 5 splittings on the surface 0.29 eV (31%) too low and the 3 recombinations 0.28 eV (22%) too high. In rev-vdW-DF2, 29 differences between them of over 0.2 eV (0.87 on average) were 58% off, and 86% had the right sign. So rev-vdW-DF2 missed our pass mark (0.2 eV and 25%, with differences under 50% off and 85% right in sign). RPBE met it. Trends between faces are barely tested. No measured case had a halogen, a precursor or a large ligand, or was on Mo or a silicide.", "That check is of clean faces. Among spectators only two values were checked, water's binding among O on Ru and CO's barrier to burning among O on Rh (with 0.44 of a layer, against the measured 0.5), and the mean absolute error was 0.18 eV (20% of the mean size) in rev-vdW-DF2, 0.33 (37%) in r²SCAN+rVV10, 0.18 (21%) in optB88-vdW and 0.27 (30%) in RPBE. These are too few for a pass.", "A lower arrangement may exist. A fragment that is no step's reactant has seldom had such a start.", "Of 161 random states and tops on covered faces, a search twice as long from another seed found one lower by over 0.1 eV for 29 (18%), by 1.12 eV at most, and only a higher one for 25. It found one for 1 of the 2 that had none.", "In 14 random cases with no spin in the narrower cells, VASP's r²SCAN+rVV10 gave the saddles' heights over their two ends within 0.008 eV of this program's on average (1.0% of their mean size), and 0.04 eV at worst."], "outcome": "The top is a saddle that was converged on DFT's forces, with a negative curvature along its mode. DFT relaxations from its two sides gave the structures before and after it. Those could stop at 0.05 eV/Å, so either may be a shelf and no true minimum.", "top_above_the_reactants_eV": {"covered": {"rev-vdW-DF2": 0.71, "r²SCAN+rVV10": 0.69, "optB88-vdW": 0.84, "RPBE": 0.95, "range": "0.26 eV, 33% of their mean size (0.15 eV without RPBE)"}, "clean": {"rev-vdW-DF2": 0.57, "r²SCAN+rVV10": 0.56, "optB88-vdW": 0.69, "RPBE": 0.85}}, "top_above_the_free_molecule_eV": {"covered": {"rev-vdW-DF2": -0.37, "r²SCAN+rVV10": -0.49, "optB88-vdW": -0.42, "RPBE": 1.08, "range": "1.57 eV, 266% of their mean size (0.12 eV without RPBE)", "signs": "differ, but only by RPBE's"}, "clean": {"rev-vdW-DF2": -0.86, "r²SCAN+rVV10": -1.09, "optB88-vdW": -0.79, "RPBE": 0.54}}, "rise_of_the_top_from_the_clean_face_eV": {"rev-vdW-DF2": 0.49, "r²SCAN+rVV10": 0.6, "optB88-vdW": 0.37, "RPBE": 0.54, "range": "0.23 eV, 46% of their mean size (0.23 eV without RPBE)", "signs": "agree"}, "rates": {"about": "By transition-state theory, at kT/h over the highest in free energy of the top and the two sides, with no tunnelling, diffusion or count of equivalent paths. Where two fragments meet, a constant is per site, and is to be multiplied by both coverages. The adsorbate's atoms vibrate harmonically on a rigid slab, with imaginary modes and those under 50 cm⁻¹ raised to that, which understates the entropy of what is loosely bound. They leave out the layer's own vibrations and the entropy of its arrangements. The products apart have no energy here, so no rise to them is counted.", "°C": [200, 300, 400], "forward": {"rev-vdW-DF2_zero_point_change_to_the_top_eV": -0.17, "rev-vdW-DF2_prefactor_over_the_top_at_300_°C_per_s": "1.7e+12", "log10_rate_constant_per_s": {"rev-vdW-DF2": [6.4, 7.4, 8.2], "r²SCAN+rVV10": [6.6, 7.6, 8.4], "optB88-vdW": [5.0, 6.3, 7.2], "RPBE": [3.8, 5.3, 6.4], "range": [2.8, 2.3, 2.0], "range_without_RPBE": [1.6, 1.3, 1.2]}}, "from_the_gas": {"about": "Of an ideal gas that is trapped at every collision, and then either leaves or takes this step, on 15 sites a nm². It assumes a free way to where the path begins, which may be a ready hole in the layer, so the real chance may be orders of magnitude lower.", "collisions_per_site_and_s_at_10_Pa": [9400.0, 8600.0, 7900.0], "log10_chance_per_collision_if_the_way_in_is_free": {"rev-vdW-DF2": [-0.2, -0.7, -1.1], "r²SCAN+rVV10": [0.0, -0.1, -0.4], "optB88-vdW": [-0.1, -0.4, -0.9], "RPBE": [-15.3, -13.4, -12.0], "range": [15.3, 13.3, 11.6], "range_without_RPBE": [0.2, 0.6, 0.7]}}}, "in_rev-vdW-DF2": {"apart": {"(CH3)3CNH2*": "N to 1 Ru", "H*": "H to 3 Ru"}, "along_the_path": {"before": {"eV_against_the_top_on_the_structures_mesh": -0.68, "parting_C6–H7_Å": 1.1, "bonded": "N to 1 Ru"}, "top": {"eV_against_the_top_on_the_structures_mesh": 0.0, "parting_C6–H7_Å": 1.53, "bonded": "C to 1 Ru; H to 1 Ru; N to 1 Ru"}, "after": {"eV_against_the_top_on_the_structures_mesh": -0.75, "parting_C6–H7_Å": 2.81, "bonded": "C to 2 Ru; H to 3 Ru; H to 1 Ru; N to 1 Ru"}}, "at_the_top": {"bonds_to_the_slab_Å": {"C6–Ru(s)": [2.31], "H7–Ru(s)": [1.69], "N14–Ru(s)": [2.22]}, "own_bonds_Å": {"C1–C5": 1.53, "C5–C6": 1.53, "C5–C10": 1.54, "C5–N14": 1.5}, "bader_charge_e": -0.11, "bader_charges_e": {"C1": 0.0, "C5": 0.33, "C6": -0.16, "C10": 0.01, "N14": -0.96}, "work_function_eV": {"the_layer_alone": 3.76, "with_it": 3.4}, "wavenumbers_cm-1": "1009i 68 83 93 126 196 213 241 284 328 348 389 410 498 543 557 728 747 883 897 922 963 985 1036 1063 1095 1162 1209 1290 1341 1359 1380 1399 1421 1438 1445 1548 1744 2827 2903 2922 2949 2957 2985 3001 3007 3279 3356", "to_the_nearest_spectators_Å": ["H15–H(l) 2.32", "H3–H(l) 2.51", "H8–H(l) 2.75"], "structure_Å": "C1 0.00 0.00 3.20; H2 0.92 -0.24 3.76; H3 0.04 -0.55 2.23; H4 -0.87 -0.37 3.76; C5 -0.12 1.50 2.97; C6 -1.43 1.88 2.26; H7 -1.67 0.74 1.26; H8 -2.29 1.52 2.85; H9 -1.52 2.98 2.21; C10 -0.06 2.24 4.32; H11 -0.12 3.33 4.17; H12 0.88 2.01 4.85; H13 -0.89 1.93 4.97; N14 1.04 1.96 2.13; H15 1.14 2.98 2.22; H16 1.91 1.55 2.49; Ru(s) -1.56 1.81 -0.04; Ru(s) 1.15 1.79 -0.08; H(l) 1.63 5.22 2.55; H(l) 0.43 -3.01 2.53; H(l) -4.74 2.73 2.58"}}, "notes": ["Some of the clean face's values are from a cell of another width.", "In RPBE the reactant lies above the free molecule at this structure, so barriers and rates from that state mean little there."], "doubts": ["The barrier to getting through the layer from the gas has no estimate here, and may be what limits this step."], "run_times": ["a search for a fragment's layers with the learned potential PET-MAD (244 atoms): 4,527 s on 16 vCPUs (AMD EPYC).", "anneals by molecular dynamics, and relaxations with a learned potential, and not DFT (148 atoms): 138 s on one shared H100.", "relaxations with a learned potential, and not DFT (148 atoms): 2 s on one shared H100.", "rev-vdW-DF2 relaxation of a slab in our DFT code, 4 runs (148 atoms): 525 to 856 s each on 16 vCPUs (AMD EPYC).", "rev-vdW-DF2 single point on a slab in our DFT code, with a search for lower electronic states, 4 runs (148 to 164 atoms): 71 to 1,284 s each on 16 vCPUs (AMD EPYC).", "a search for a fragment's poses with the learned potential PET-MAD (116 atoms): 797 s on 16 vCPUs (AMD EPYC).", "a search for a step's saddles with the learned potential PET-MAD, 2 runs (116 to 164 atoms): 795 to 1,816 s each on 16 vCPUs (AMD EPYC, Intel Xeon).", "a search for a fragment's poses among spectators with the learned potential PET-MAD (164 atoms): 826 s on 16 vCPUs (AMD EPYC).", "rev-vdW-DF2 search for a saddle and its ends in our DFT code, with the learned potential PET-MAD choosing the steps (164 atoms): 3,003 s on 16 vCPUs (AMD EPYC).", "r²SCAN+rVV10 single point on a slab in our DFT code, with a search for lower electronic states, 2 runs (148 to 164 atoms): 371 to 609 s each on 16 vCPUs (AMD EPYC, Intel Xeon).", "optB88-vdW single point on a slab in our DFT code, with a search for lower electronic states, 2 runs (148 to 164 atoms): 160 to 188 s each on 16 vCPUs (AMD EPYC).", "RPBE single point on a slab in our DFT code, with a search for lower electronic states, 2 runs (148 to 164 atoms): 97 to 234 s each on 16 vCPUs (AMD EPYC, Intel Xeon).", "rev-vdW-DF2 force constants of an adsorbate by finite differences in our DFT code, 3 runs (164 atoms): 1,346 to 4,227 s each on 16 vCPUs (AMD EPYC, Intel Xeon)."]}